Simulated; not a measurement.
{"material": "amorphous Sn₅₁Ga₂₇Si₁₂Zn₁₀ oxide", "nominal_atomic_percent": {"Ga": 9.76, "O": 63.83, "Si": 4.34, "Sn": 18.44, "Zn": 3.62}, "how_its_cells_were_made": "The learned potential PET-MAD-S 1.6 cooled 6 melts of about 101 atoms (starting temperature 3300 to 3700 K) at 72 to 81 K/ps, with its pressure corrected to DFT's, to 45% of their starting temperature, and then to 300 K in a few ps. VASP, in r²SCAN+rVV10 without spin, then relaxed each glass's atoms and volume at 0 K. Springs kept the hot anions from pairing. So fast a quench leaves more disorder than a real glass has, and the composition may really crystallise or unmix.", "cell": "Number 3 of 6. One cell's values scatter about the glass's.", "atoms_in_the_cell": {"Ga": 10, "O": 65, "Si": 4, "Sn": 19, "Zn": 4}, "structure": {"method": "A learned potential's quench, last relaxed in r²SCAN+rVV10 by our DFT code.", "cubic_cell_side_angstrom": 10.888, "positions_angstrom": {"Ga": [[6.09, 5.51, 2.56], [5.8, 1.72, 5.8], [0.95, 8.67, 3.62], [9.14, 1.48, 5.68], [0.98, 5.6, 4.62], [4.21, 0.63, 0.17], [6.31, 8.22, 3.14], [0.42, 0.14, 8.91], [5.64, 9.32, 8.92], [2.62, 8.98, 9.69]], "O": [[8.47, 6.05, 9.64], [1.85, 3.15, 0.9], [9.89, 9.96, 8.13], [6.13, 2.07, 1.34], [0.7, 6.56, 10.4], [10.85, 1.1, 2.53], [3.25, 7.27, 10.12], [2.99, 0.06, 5.37], [10.72, 0.39, 5.44], [9.92, 8.61, 4.1], [5.44, 0.13, 6.54], [1.85, 8.09, 8.03], [6.63, 3.91, 3.21], [4.21, 3.52, 2.56], [2.68, 2.7, 4.85], [8.28, 0.19, 2.36], [2.73, 9.22, 3.19], [1.52, 6.91, 3.5], [2.1, 4.29, 9.36], [8.99, 2.49, 1.21], [2.6, 1.03, 2.51], [10.37, 3.72, 9.89], [4.56, 5.22, 5.2], [4.92, 10.77, 1.77], [5.38, 1.61, 3.96], [0.26, 1.0, 10.56], [1.87, 5.32, 6.15], [7.02, 8.8, 1.48], [0.79, 9.41, 9.99], [9.96, 5.53, 4.84], [9.47, 6.8, 1.12], [4.99, 6.95, 2.89], [9.18, 7.65, 6.51], [6.04, 7.74, 9.91], [1.62, 0.01, 7.54], [3.92, 5.81, 7.94], [5.87, 4.48, 9.25], [7.32, 9.85, 8.27], [7.0, 7.85, 4.96], [1.09, 8.87, 5.56], [3.83, 7.96, 5.64], [3.87, 9.68, 8.48], [8.5, 0.16, 10.35], [10.65, 2.81, 5.94], [8.95, 4.14, 7.51], [7.61, 6.61, 2.9], [5.1, 3.05, 6.88], [0.09, 5.63, 7.94], [6.98, 5.64, 6.94], [8.39, 10.49, 5.72], [10.22, 1.65, 8.29], [8.93, 2.18, 3.89], [2.75, 10.45, 0.09], [3.93, 2.32, 10.36], [5.66, 9.71, 4.08], [3.89, 4.8, 0.27], [6.34, 5.76, 0.72], [0.43, 9.26, 1.82], [5.85, 8.25, 7.29], [5.72, 10.76, 10.26], [7.48, 2.51, 9.38], [0.83, 4.17, 3.4], [7.52, 2.25, 6.28], [8.92, 8.61, 10.15], [2.0, 2.8, 7.38]], "Si": [[8.62, 9.91, 9.17], [9.27, 1.47, 2.44], [2.9, 3.63, 10.65], [5.61, 2.75, 2.77]], "Sn": [[6.85, 10.81, 1.06], [10.71, 8.14, 0.27], [1.18, 0.19, 1.24], [4.89, 6.06, 10.02], [5.17, 6.61, 6.46], [8.94, 6.11, 7.75], [0.08, 3.56, 7.9], [2.77, 9.32, 6.69], [6.62, 9.59, 5.99], [3.97, 10.74, 3.57], [6.98, 3.66, 7.75], [1.91, 6.24, 8.75], [7.65, 7.22, 0.26], [2.32, 3.02, 2.83], [3.38, 4.04, 6.35], [9.31, 2.08, 10.17], [1.51, 1.4, 5.98], [8.77, 7.04, 4.44], [10.13, 9.45, 6.06]], "Zn": [[5.97, 3.07, 10.56], [3.39, 7.39, 3.79], [10.01, 3.7, 4.22], [10.09, 5.33, 10.74]]}}, "density": {"method": "The volume that VASP's r²SCAN+rVV10 gave after the learned potential's quench.", "known_error": "It was 4% from the measured density (root mean square) in 45 oxide glasses and dense films.", "g_per_cm3": 5.62}, "thermal_conductivity": {"method": "Calculated by the harmonic theory of Allen and Feldman, in r²SCAN+rVV10 without spin, by our plane-wave PAW DFT code. That relaxed the cell's atoms again at its volume, to 0.003 eV/Å, and found its force constants by perturbation theory, at 500 eV and Γ. They were interpolated to 4×4×4 wavevectors, with the long-ranged forces of the Born charges. A mode's diffusivity sums its couplings to the others by the heat flux, and we gave that sum's delta function a Gaussian's standard deviation of 1.1 meV, which is four spacings of the lower half of the modes. The modes have Bose–Einstein statistics, and the structure is frozen at every temperature. Anharmonicity, the long free paths of sound waves, any electrons' heat and a film's interfaces are left out.", "known_error": "It usually reads low, and it failed its check on films. For about 55 bulk oxide glasses at room temperature, it gave a median 0.8 of the measured value, and 0.65 to 1.1 for eight in ten. About a quarter of those were measured as diffusivities, which we multiplied by our own heat capacities. For 19 oxide and nitride films the median was 0.8 too, but that range was 0.5 to 1.6, and it predicted the changes between one laboratory's films no better than assuming none. In–Zn and In–Ga–Zn oxides read 0.45 to 0.75, and no oxide of Hf or Zr could be checked. Other temperatures are nearly unchecked, and the cold values can be much lower still, as Si₃N₄'s was at 100 K.", "at_300_k_w_per_m_k": 0.774, "along_x_y_and_z_at_300_k_w_per_m_k": [0.855, 0.771, 0.696], "by_temperature_w_per_m_k": {"100 K": 0.42, "150 K": 0.562, "200 K": 0.659, "250 K": 0.727, "300 K": 0.774, "400 K": 0.833, "500 K": 0.865, "600 K": 0.884}}, "dielectric_response": {"method": "Perturbation theory in r²SCAN+rVV10 by our DFT code, on a shifted 2×2×2 mesh, with the ions' part from the harmonic modes at Γ. One soft mode can dominate that part in a cell.", "known_error": "These weren't themselves checked against measurements. In 356 oxide cells both constants were a median 2% above those of a method in VASP, whose static constant erred by about 25% against measured oxides. That one was 1.6 to 1.8 times too high for five of nine films with much La or Zr, and only 0.4 to 0.6 of the four highest measured constants, those of Nb₂O₅, SrTa₂O₆, LaLuO₃ and a bismuth borate.", "electronic_dielectric_constant": 3.78, "static_dielectric_constant": 11.2, "mean_born_charges_e": {"Ga": 3.02, "O": -1.97, "Si": 3.34, "Sn": 4.02, "Zn": 2.08}}, "run_times": ["r²SCAN+rVV10 relaxation, perturbation theory with a field and Allen–Feldman sums in our DFT code (102 atoms): 588 s on 16 vCPUs (AMD EPYC)."]}